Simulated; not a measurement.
{"material": "amorphous Ga₂₅Ag₅Te₇₀", "family": "selector and phase-change alloys", "design": {"base": "Te", "second": "Ga", "second_percent": 25, "third": "Ag", "third_percent": 5, "fourth": null, "fourth_percent": 0}, "nominal_atomic_percent": {"Ag": 5.0, "Ga": 25.0, "Te": 70.0}, "method": "One cell of this glass, which learned potentials quenched from the melt and DFT then relaxed. One cell's values scatter about the glass's. The melts were cooled under a load, which was chosen to bring six trial glasses near their measured densities. So fast a quench leaves more disorder than a real glass has, and the composition may really crystallise or unmix. VASP then calculated the cells in r²SCAN+rVV10 at one k-point, without spin. A cell counts as relaxed if no force is over 0.15 eV/Å. A learned potential proposes how the ions follow a strain or a field, and directions in which it slides are pinned. That can leave one cell's modulus a fifth too high. The moduli are Voigt's averages, an upper bound. Neighbours are counted within 0.4 Å of the sum of their covalent radii but not across four-membered rings, and their means are over the atoms. The mean bond length averages each kind of bond's median. The formation energy is from the elements' crystals and molecules, whose runs had their own cutoff and k-meshes, with no correction. The electrons' responses are plain r²SCAN's. The spectrum is of independent electrons on a finer mesh, with the empty bands raised by HSE06's shift. Tauc's line is fitted where α is 100,000 to 400,000 per cm. The index is at 1550 nm, from that spectrum alone. The index leaves out the defects' absorption, below the Tauc gap or under 0.25 eV in r²SCAN. A nearly gapless cell's index can be a fifth from the others'.", "check_against_measurements": {"summary": "Against measurements on chalcogenide films and glasses, this method's mean error, and its root-mean-square error in a change, were: density 3% low and 4% (32 cases, and 1 with no value); Young's modulus 14% low and 20% (32 cases); index 7% high and 11% (18 cases); dielectric constant κ 4% high and 24% (8 cases, and 2 with no value); Tauc gap 22% low and 29% (27 cases). Over amorphous materials of all sorts, they were 1% high and 2% for 50 bond lengths, and 1% high and 13% for 53 coordination numbers. Between like materials the Tauc gap did no better than predicting no change. There were too few cases to judge dielectric constant κ. No formation energy or thermal conductivity was compared.", "properties": {"density": {"bar": "met", "least_change_taken_as_resolved": "10%"}, "Young's modulus": {"bar": "missed, with an error in a change of 20%, against a bar of 13% and 44% for predicting no change", "least_change_taken_as_resolved": "22%"}, "refractive index": {"bar": "missed, with an error in a change of 11%, against a bar of 3.5% and 22% for predicting no change", "least_change_taken_as_resolved": "13%"}, "mean bond length": {"bar": "missed, with an error in a change of 2.7% among films, against a bar of 2% and 22% for predicting no change", "least_change_taken_as_resolved": "4%"}, "mean coordination number": {"bar": "missed, with an error in a change of 13% (15% among films), against a bar of 10% and 69% for predicting no change", "least_change_taken_as_resolved": "17%"}}, "failed": {"Tauc gap, between like materials": "an error in a change of 29%, against a bar of 9% and 24% for predicting no change"}}, "atoms_in_the_cell": {"Ag": 5, "Ga": 25, "Te": 70}, "density_g_per_cm3": 5.658, "youngs_modulus_gpa": 28.317, "mean_coordination": 3.16, "mean_bond_length_angstrom": 2.742, "formation_energy_ev_per_atom": -0.159, "refractive_index": 4.068, "tauc_gap_ev": 0.8, "bulk_modulus_gpa": 21.463, "shear_modulus_gpa": 11.061, "hse06_gap_between_levels_at_gamma_ev": 0.957, "failures": ["It gave no response to a field. The electrons didn't reach self-consistency."], "structure_from_the_learned_potential": {"cubic_cell_side_angstrom": 14.633, "positions_angstrom": {"Ag": [[9.048, 13.258, 11.555], [7.663, 9.537, 1.82], [1.842, 4.53, 1.862], [1.893, 6.474, 6.578], [14.498, 7.208, 13.431]], "Ga": [[2.409, 9.732, 4.909], [8.043, 9.139, 10.774], [2.653, 12.078, 1.774], [12.0, 13.822, 13.725], [8.679, 11.95, 7.801], [7.639, 10.803, 4.937], [0.401, 6.625, 10.061], [8.612, 5.864, 8.71], [1.864, 4.045, 13.543], [12.281, 6.689, 6.491], [11.513, 7.295, 9.976], [1.314, 13.61, 5.846], [12.832, 4.208, 3.278], [4.702, 0.719, 0.363], [14.109, 7.681, 3.037], [6.499, 2.726, 9.073], [2.877, 2.309, 7.581], [5.062, 6.317, 0.184], [5.866, 2.219, 4.297], [3.676, 12.382, 12.737], [13.697, 10.151, 14.536], [10.738, 0.023, 6.463], [10.57, 13.481, 2.089], [6.989, 3.935, 1.079], [5.151, 9.044, 7.647]], "Te": [[1.692, 8.93, 2.518], [9.459, 14.35, 14.377], [2.399, 12.769, 8.084], [9.456, 4.598, 1.237], [3.141, 12.2, 4.515], [10.163, 7.765, 7.744], [2.922, 9.564, 9.074], [7.188, 12.923, 3.323], [7.353, 8.228, 4.3], [6.193, 9.725, 12.519], [2.515, 6.409, 14.544], [14.063, 5.256, 7.901], [8.653, 14.574, 7.99], [6.406, 14.152, 11.313], [12.0, 11.311, 12.89], [1.718, 14.105, 12.671], [10.801, 2.422, 14.561], [9.665, 11.025, 10.008], [14.073, 0.809, 8.528], [3.951, 4.632, 7.056], [12.386, 12.931, 7.611], [5.794, 14.612, 5.562], [6.151, 11.411, 7.083], [2.893, 7.161, 10.454], [4.392, 8.058, 5.342], [9.496, 10.695, 14.166], [8.438, 3.547, 7.442], [10.642, 0.703, 10.299], [3.497, 3.279, 3.804], [14.578, 11.43, 2.048], [9.078, 5.043, 11.27], [0.804, 9.782, 12.585], [4.978, 11.822, 10.545], [0.33, 2.544, 0.559], [5.997, 4.313, 13.228], [5.377, 11.252, 1.752], [3.946, 2.351, 12.941], [10.054, 7.569, 3.4], [5.884, 13.151, 14.04], [4.969, 0.786, 8.191], [0.54, 13.196, 10.149], [13.587, 8.811, 10.044], [12.833, 1.717, 3.945], [6.738, 1.476, 1.849], [7.188, 7.718, 14.387], [8.208, 2.184, 11.09], [11.78, 4.685, 9.706], [1.608, 1.607, 5.414], [7.303, 4.316, 4.969], [6.551, 7.495, 9.305], [14.485, 4.855, 11.981], [13.128, 13.987, 1.469], [10.314, 10.848, 2.185], [0.384, 5.459, 4.045], [12.135, 2.323, 6.573], [9.552, 0.172, 4.07], [4.667, 4.427, 9.787], [10.849, 5.235, 4.767], [0.715, 9.067, 6.774], [5.449, 5.401, 2.665], [9.958, 7.73, 12.026], [12.918, 4.463, 0.625], [12.67, 7.915, 0.822], [13.62, 12.704, 5.156], [12.984, 8.867, 5.116], [12.867, 1.044, 12.21], [1.362, 2.579, 9.623], [10.053, 11.071, 5.757], [2.395, 0.017, 1.283], [3.031, 10.34, 14.223]]}}, "structure_relaxed_by_dft": {"cubic_cell_side_angstrom": 14.875, "positions_angstrom": {"Ag": [[9.136, 13.482, 11.822], [6.571, 9.044, 2.009], [1.87, 4.677, 1.907], [1.94, 6.615, 6.84], [14.862, 7.323, 13.706]], "Ga": [[2.507, 9.915, 5.075], [8.138, 9.299, 10.924], [2.768, 12.313, 1.865], [12.212, 13.979, 13.965], [8.838, 12.129, 7.998], [7.862, 10.962, 5.043], [0.329, 6.781, 10.236], [8.711, 5.99, 8.766], [1.791, 4.138, 13.714], [12.428, 6.831, 6.585], [11.654, 7.436, 10.092], [1.446, 13.8, 6.098], [13.165, 4.403, 3.462], [4.747, 0.786, 0.321], [14.44, 7.849, 3.185], [6.619, 2.849, 9.089], [2.991, 2.384, 7.691], [5.197, 6.253, 0.01], [5.935, 2.266, 4.315], [3.715, 12.603, 12.924], [14.023, 10.266, 14.871], [10.945, 0.014, 6.553], [10.841, 13.664, 2.145], [7.078, 3.936, 1.041], [5.262, 9.249, 7.797]], "Te": [[1.767, 9.145, 2.658], [9.717, 14.505, 14.669], [2.478, 13.084, 8.403], [9.424, 4.855, 0.41], [3.204, 12.418, 4.649], [10.306, 7.896, 7.83], [3.007, 9.779, 9.219], [7.415, 13.024, 3.348], [7.578, 8.375, 4.433], [6.262, 9.899, 12.654], [2.63, 6.445, 14.712], [14.19, 5.404, 8.031], [8.837, 14.79, 8.133], [6.48, 14.416, 11.46], [12.17, 11.35, 13.306], [1.72, 14.314, 12.829], [10.968, 2.467, 0.397], [9.755, 11.244, 10.263], [14.372, 1.011, 8.585], [4.013, 4.75, 7.183], [12.609, 13.202, 7.73], [6.043, 0.021, 5.648], [6.332, 11.587, 7.184], [2.859, 7.288, 10.482], [4.546, 8.266, 5.481], [9.835, 10.676, 14.707], [8.542, 3.691, 7.426], [10.658, 0.674, 10.522], [3.469, 3.112, 3.868], [0.044, 11.636, 2.101], [9.145, 5.194, 11.336], [0.847, 9.949, 12.857], [5.129, 11.976, 10.761], [0.348, 2.648, 0.593], [6.056, 4.166, 13.359], [5.454, 11.56, 1.76], [3.89, 2.384, 13.122], [10.351, 7.906, 3.509], [5.946, 13.478, 14.166], [5.122, 0.849, 8.227], [0.443, 13.54, 10.323], [13.735, 8.946, 10.3], [13.064, 1.896, 4.052], [6.83, 1.485, 1.84], [7.228, 7.813, 14.58], [8.233, 2.296, 11.19], [11.928, 4.801, 9.797], [1.669, 1.576, 5.567], [7.317, 4.45, 4.916], [6.662, 7.657, 9.411], [14.654, 5.02, 12.191], [13.389, 14.188, 1.469], [10.731, 11.027, 2.393], [0.52, 5.627, 4.139], [12.271, 2.36, 6.66], [9.765, 0.082, 4.149], [4.746, 4.52, 9.885], [11.032, 5.45, 4.733], [0.791, 9.2, 6.959], [5.474, 5.385, 2.551], [10.051, 7.843, 12.134], [13.08, 4.475, 0.804], [13.073, 7.981, 0.918], [14.002, 12.87, 5.372], [13.285, 9.014, 5.281], [13.102, 0.644, 12.113], [1.449, 2.668, 9.733], [10.245, 11.272, 5.97], [2.465, 0.009, 1.239], [3.102, 10.538, 14.422]]}}, "run_times": ["melt and quench on the learned potential PET-MAD-S 1.6 (with VASP's single points, to correct its pressure), 6 runs (100 atoms): 4,055 to 6,390 s each on 4 vCPUs (AMD EPYC).", "r²SCAN+rVV10 relaxation in VASP, 6 runs (100 atoms): 796 to 1,926 s each on 16 vCPUs (AMD EPYC, Intel Xeon).", "a step, with no result, 4 runs: 144 to 19,903 s each on 16 vCPUs (AMD EPYC).", "r²SCAN+rVV10 elastic constants in VASP, 6 runs (100 atoms): 1,000 to 1,847 s each on 16 vCPUs (AMD EPYC, Intel Xeon).", "HSE06 levels in VASP, 4 runs (100 atoms): 252 to 369 s each on 16 vCPUs (AMD EPYC, Intel Xeon).", "r²SCAN optical spectrum in VASP, 4 runs (100 atoms): 491 to 1,449 s each on 16 vCPUs (AMD EPYC, Intel Xeon)."]}